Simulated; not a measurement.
{"formula": "Cs2RbAu3Bi2", "space_group": "R-3m", "property": "electric field gradients and quadrupole couplings", "method": {"name": "r²SCAN+rVV10", "program": "dft", "known_error": "These runs use's own PAW data, which differ from the ground state's."}, "notes": ["Spin–orbit coupling is left out, which can move the gradients at and beside Au and Bi. In our tests it moved some heavy elements' by next to nothing, and Bi's in Bi₂Se₃ by over half.", "The remaining notes are on the crystal's structure and ground state.", "Without spin–orbit coupling, the gap in r²SCAN+rVV10 of a compound of Pb, Bi or Po can be far wider than the real one, as it is in PbTe and Bi₂Te₃.", "With spin–orbit coupling a gap in r²SCAN+rVV10 is usually too narrow, so it needn't be nearer the real one than the gap without."], "values": {"sites": {"Cs": {"Vzz_1e21_V_per_m2": 5.95, "asymmetry": 0.0, "isotope": "133Cs", "quadrupole_coupling_size_MHz": 0.493, "highest_NQR_line_MHz": 0.106}, "Rb": {"Vzz_1e21_V_per_m2": -2.03, "asymmetry": 0.0, "isotope": "87Rb", "quadrupole_coupling_size_MHz": 6.57, "highest_NQR_line_MHz": 3.28}, "Au": {"Vzz_1e21_V_per_m2": -39.7, "asymmetry": 0.25, "isotope": "197Au", "quadrupole_coupling_size_MHz": 525, "highest_NQR_line_MHz": 265}, "Bi": {"Vzz_1e21_V_per_m2": 7.44, "asymmetry": 0.0, "Vzz_axis": "along c", "isotope": "209Bi", "quadrupole_coupling_size_MHz": 76.0, "highest_NQR_line_MHz": 12.7}}}, "structure": {"cell": {"a": 6.666, "c": 22.511}, "sites": [["Cs", "6c", 0, 0, 0.4196], ["Rb", "3a", 0, 0, 0], ["Au", "9d", 0.5, 0, 0.5], ["Bi", "6c", 0, 0, 0.2537]], "relaxed_in": "r²SCAN+rVV10", "starting_structure": "a calculated one from the Open Quantum Materials Database"}, "ground_state": {"method": "r²SCAN+rVV10", "program": "dft", "energy_above_hull_meV_per_atom": 31, "magnetic_order": "none"}, "notes_on_the_results": {"notes": ["The gradients are for atoms at rest. Vzz is the tensor's principal value of largest size. A coupling is the size of eQVzz/h, for the isotope's tabulated quadrupole moment Q (Stone, IAEA, INDC(NDS)-0833, 2021, and for Bi arXiv:2503.19488).", "By Löwdin's projections in the DFT code, Bi's p orbital along the axis of Vzz holds 1.24 electrons, and the two across it 1.30 each on average. These counts move charge from anions to cations, so they compare only between sites with like neighbours, and to about 0.03 electron. In our tests an imbalance of under 0.2 electron followed the gradient poorly.", "The gradient at Au is less sure than the known error says. Those of linear gold(I) were 11 to 38% too small, and those of square-planar gold(III) up to 1.9 mm/s off, most of all where the measured one is near zero."]}, "run_times": {"this_property": ["r²SCAN+rVV10 single point with electric field gradients (8 atoms, 196 k-points): 27 s on 4 vCPUs (Intel Xeon).", "r²SCAN+rVV10 single point (8 atoms, 196 k-points): 22 s on 4 vCPUs (AMD EPYC).", "Together these used 3.3 vCPU-minutes."]}}